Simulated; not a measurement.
{"formula": "MgInAlO4", "space_group": "P4_122", "property": "spin–orbit splittings at the band edges", "method": {"name": "r²SCAN with spin–orbit coupling", "program": "dft", "known_error": "In our tests on 11 semiconductors with no atom heavier than tellurium, r²SCAN's split-off energies were typically 5% under the measured ones (in Carrier and Wei, arXiv:cond-mat/0403409), while its gaps are usually too narrow, and its spin splittings have had only one test against measurement (Sakano et al., arXiv:1205.3005)."}, "notes": ["The bands, and so the gap, were made self-consistent with spin–orbit coupling, with no atom moved.", "Coordinates of k are in the reciprocal axes of the conventional cell.", "The remaining notes are on the crystal's structure and ground state.", "The gap in r²SCAN is typically 20 to 30% too narrow, by our tests."], "structure": {"cell": {"a": 6.01, "c": 8.382}, "sites": [["Mg", "4a", 0, 0.2541, 0], ["In", "4c", 0.2503, 0.2503, 0.375], ["Al", "4b", 0.5, 0.2535, 0], ["O", "8d", 0.039, 0.2668, 0.7528], ["O", "8d", 0.2671, 0.4764, 0.9782]], "relaxed_in": "r²SCAN", "starting_structure": "a calculated one from the Open Quantum Materials Database"}, "values": {"r²SCAN_gap_without_the_coupling_eV": 3.13, "r²SCAN_gap_with_the_coupling_eV": 3.13, "valence_top_at": "near k = (0.25, 0, 0)", "conduction_bottom_at": "Γ", "valence_spin_splitting_meV": 1, "conduction_spin_splitting_meV": 0, "conduction_spin_splitting_coefficient_α_eV_Å": "under 0.05"}, "ground_state": {"method": "r²SCAN", "program": "dft", "energy_above_hull_meV_per_atom": 26, "magnetic_order": "none"}, "notes_on_the_results": {"notes": ["Without the coupling, neither edge is a threefold level that lies clear of the other bands, so no split-off energy is given.", "Spins at the valence edge: the band's two branches lie 1.1 meV apart. The edge is a valley away from the k-points at which time reversal makes them meet, so it has no linear coefficient.", "Spins at the conduction edge: the band's two branches lie within 1 meV of each other. Near Γ they have no splitting that is linear in k, or one with a coefficient under 0.05 eV Å."]}, "run_times": {"this_property": ["r²SCAN+SOC single point with band energies (28 atoms, 36 k-points, with a search for the band edges over many further k-points): 70 s on 16 vCPUs (AMD EPYC)."]}}